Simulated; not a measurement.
{"formula": "FeNb3S6", "space_group": "P6_322", "property": "a calculation that gave no result", "of": {"calculation": "magnetocrystalline anisotropy", "settings": {"functional": "r2SCAN", "self-consistent": false}}, "method": {"name": "magnetocrystalline anisotropy, for the crystal as relaxed in r²SCAN", "program": "dft"}, "notes": ["The remaining notes are on the crystal's structure and ground state.", "Without a U, r²SCAN can turn an insulating sulfide or selenide with moments into a metal, as r²SCAN did GaV₄S₈ in our tests, though most such metals had no gap in HSE06 either.", "r²SCAN can give a metal moments that are too large, or that the real one lacks, and can choose the wrong order."], "structure": {"cell": {"a": 5.804, "c": 12.241}, "sites": [["Fe", "2c", "1/3", "2/3", 0.25], ["Nb", "2a", 0, 0, 0], ["Nb", "4f", "1/3", "2/3", 0.5021], ["S", "12i", -0.0009, 0.3322, 0.6275]], "relaxed_in": "r²SCAN", "starting_structure": "a measured one from the Crystallography Open Database"}, "ground_state": {"method": "r²SCAN", "program": "dft", "energy_above_hull_meV_per_atom": 0, "magnetic_order": "antiferromagnetic"}, "notes_on_the_results": {"notes": ["The anisotropy is not settled, since the spins' response to spin–orbit coupling comes out unstable. An unstable response may be the method's fault, or the calculated collinear order may be no minimum."]}, "run_times": {"this_calculation": ["r²SCAN single point with force-theorem magnetic anisotropy, stopped by an error, 2 runs (40 atoms, 80 k-points, spin-polarised): 20 to 22 min each on 16 vCPUs (AMD EPYC).", "r²SCAN single point with force-theorem magnetic anisotropy, stopped by an error (40 atoms, 80 k-points, spin-polarised): 10 min on 32 vCPUs (AMD EPYC).", "Together these used 17 vCPU-hours."]}}